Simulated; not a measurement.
{"formula": "Fe2Pd5Cu", "space_group": "I4/mmm", "property": "magnetic ground state among collinear orders", "method": {"name": "r²SCAN", "program": "dft", "known_error": "On metals of V to Ni other than oxides and halides in our tests, it told rightly whether a magnet has a net moment or is an antiferromagnet in 82 of 96, made strong magnets' net moments 14% too large on average, and gave moments to 13 of 22 that have no magnetic order. Its competing phases and elements may have used any of our builds. Put on one zero, their energies agreed within 0.13 meV per atom in nine of ten, but about one magnetic run in fifty ended in another state."}, "notes": ["The moments are spins alone, and a site's is that within a sphere whose radius is about 0.4 of its atom's shortest bond.", "A label such as Pd1 counts that element's sites, in the structure's order.", "r²SCAN puts the magnetic metals Cr, Fe and Co too low in energy beside many of their compounds, so one that has been made can seem unstable, most of all where that element is among its competing phases.", "Plain r²SCAN's moments in the antiferromagnetic metals that we tested were about right where the measured ones are large, but 1 to 2 μB too high where those are about 2 μB or less. Plain r²SCAN also gives moments, small or large, to many metals that have no magnetic order."], "caution": "Some of these results are doubtful; see the notes after them.", "values": {"magnetic_order": "antiferromagnetic", "kind_of_order_is_decided_in_this_method": true, "net_moment_μB_per_formula_unit": 0.0, "site_moments_μB": {"Fe": [3.58, -3.58], "Pd1": [0.15, -0.15], "Cu": [0.04, -0.04]}, "list_of_orders": [{"order": "the ground state's order (spins opposed in all of the Fe–Fe pairs at 3.69 Å and none at 3.90 Å)", "energy_meV_per_magnetic_atom": -25}, {"order": "spins opposed in none of the Fe–Fe pairs at 3.69 Å and all at 3.90 Å", "energy_meV_per_magnetic_atom": -6.0}, {"order": "parallel spins", "energy_meV_per_magnetic_atom": 0}, {"order": "spins opposed in none of the Fe–Fe pairs at 3.69 Å and half at 3.90 Å", "energy_meV_per_magnetic_atom": 16.7}]}, "structure": {"cell": {"a": 5.541, "c": 7.296}, "sites": [["Fe", "4c", 0, 0.5, 0], ["Pd", "2a", 0, 0, 0], ["Pd", "8f", 0.25, 0.25, 0.25], ["Cu", "2b", 0, 0, 0.5]], "relaxed_in": "r²SCAN", "starting_structure": "a calculated one from the Alexandria database"}, "ground_state": {"method": "r²SCAN", "program": "dft", "energy_above_hull_meV_per_atom": 21}, "notes_on_the_results": {"notes": ["By their coarse meshes of k-points, the list's energies can be several meV off.", "Spins are opposed in all of the Fe–Fe pairs at 3.65 Å and in none at 3.92 Å. The spins form alternating (001) layers, 3.6 Å apart.", "This is the lowest state found from eight collinear starts. The list's distances and energies, per Fe, are from rougher runs with fewer k-points, on the structure relaxed from parallel spins. With the two compared states relaxed and with the full k-points, this state lies 32 meV per Fe below parallel spins. The list leaves out further states, from +44 up."]}}